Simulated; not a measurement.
{"formula": "C10H13NO5", "space_group": "P-1", "property": "effective masses", "method": {"name": "r²SCAN+rVV10 without spin–orbit coupling or phonons, as the bare bands' conductivity masses, averaged over each edge's carriers at 300 K", "program": "The DFT code and BoltzTraP2 26.3.1"}, "notes": ["A carrier's mass is the harmonic mean over directions.", "The distance to the next band is the least at one k-point, among the states within 0.1 eV of the edge.", "A density-of-states mass gives the effective density of states at 300 K, and can lie under the conductivity mass where a band isn't parabolic.", "Values are capped at 50 mₑ. A heavier mass is only rough, and the interpolation's noise can make it far too light.", "Coordinates of k are in the reciprocal axes of the conventional cell.", "The remaining notes are on the crystal's structure and ground state.", "In a crystal of molecules, the gap in r²SCAN+rVV10 was typically 35 to 45% narrower than by G₀W₀ in our tests."], "structure": {"cell": {"a": 5.945, "b": 7.52, "c": 12.093, "alpha": 90.93, "beta": 102.31, "gamma": 108.78}, "sites": [["C", "2i", -0.0151, 0.2741, 0.0672], ["C", "2i", 0.1137, 0.7785, 0.1668], ["C", "2i", 0.1268, 0.2896, 0.8941], ["C", "2i", 0.1753, 0.3162, 0.012], ["C", "2i", 0.1931, 0.8905, 0.6145], ["C", "2i", 0.214, 0.7024, 0.5855], ["C", "2i", 0.2554, 0.7963, -0.0045], ["C", "2i", 0.3066, 0.8231, 0.1133], ["C", "2i", 0.3953, 0.658, 0.6817], ["C", "2i", 0.434, 0.4748, 0.6484], ["H", "2i", 0.0109, 0.765, 0.3207], ["H", "2i", 0.0221, 0.2941, 0.1589], ["H", "2i", 0.0345, 0.5963, 0.5762], ["H", "2i", 0.2757, 0.7019, 0.5069], ["H", "2i", 0.2681, 0.9441, 0.3179], ["H", "2i", 0.2736, 0.3199, 0.8498], ["H", "2i", 0.2676, 0.7162, 0.3238], ["H", "2i", 0.269, 0.1466, 0.5775], ["H", "2i", 0.2538, 0.2378, 0.3063], ["H", "2i", 0.3629, 0.3702, 0.0606], ["H", "2i", 0.4043, 0.8318, 0.9524], ["H", "2i", 0.3175, 0.6374, 0.7572], ["H", "2i", 0.4934, 0.8806, 0.1631], ["O", "2i", 0.1059, 0.9192, 0.6933], ["O", "2i", 0.2451, 0.3294, 0.6218], ["O", "2i", 0.2823, 0.0217, 0.5495], ["O", "2i", 0.3527, 0.5184, 0.3502], ["O", "2i", 0.3812, 0.1913, 0.2917], ["N", "2i", 0.1691, 0.8039, 0.2905]], "relaxed_in": "r²SCAN+rVV10", "starting_structure": "a measured one from the Crystallography Open Database"}, "values": {"electron_mass_mₑ": 8.2, "electron_masses_by_direction_mₑ": {"at 14° from [1−10]": 4.3, "along [110]": 7.9, "normal to the ab plane": "over 50"}, "electron_density_of_states_mass_mₑ": 6.8, "effective_density_of_conduction_states_at_300_K_per_cm3": 4.5e+20, "conduction_bottom_at": "zone-boundary point k = (0, 0, 0.5)", "distance_to_the_next_conduction_band_eV": 0.02, "hole_mass_mₑ": 3.2, "hole_masses_by_direction_mₑ": {"at 7° from b": 1.6, "at 12° from a": 3.0, "normal to the ab plane": "over 50"}, "hole_density_of_states_mass_mₑ": 3.7, "effective_density_of_valence_states_at_300_K_per_cm3": 1.8e+20, "valence_top_at": "zone-boundary point k = (0.5, 0, −0.5)", "distance_to_the_next_valence_band_eV": 0.1}, "ground_state": {"method": "r²SCAN+rVV10", "program": "dft", "energy_above_hull_meV_per_atom": 152, "magnetic_order": "none"}, "notes_on_the_results": {"notes": ["Electrons, whose edge lies at the zone-boundary point k = (0, 0, 0.5): 4.26 mₑ at 14° from [1−10], 7.92 along [110] and 390 normal to the ab plane, with a harmonic mean of 8.25. Their density-of-states mass, with all bands and valleys, is 6.81 mₑ. At the edge's own wavevector, the next band lies 0.19 eV higher. Among the states within 0.1 eV of the edge, that vertical distance falls to about 0.02 eV.", "Holes, whose edge lies at the zone-boundary point k = (0.5, 0, −0.5): 1.63 mₑ at 7° from b, 3.00 at 12° from a and 1200 normal to the ab plane, with a harmonic mean of 3.16. Their density-of-states mass, with all bands and valleys, is 3.68 mₑ. At the edge's own wavevector, the next band lies 0.20 eV lower. Among the states within 0.1 eV of the edge, that vertical distance falls to about 0.10 eV.", "The remaining notes are on the crystal's structure and ground state.", "Its volume ends 7% smaller than in the measured structure from which it began. The calculation leaves out thermal and zero-point expansion."], "on_the_method": {"known_error": "We have no test on crystals of molecules or on bands as narrow as its electrons' and holes', whose masses depend strongly on the functional, and whose real carriers often hop as small polarons."}}, "run_times": {"this_property": ["r²SCAN+rVV10 single point with band energies, 5 runs (58 atoms, 24 k-points): from 19 s (bands at 64 k-points) to 81 s (bands at 320 k-points) on 16 vCPUs (Intel Xeon), summing to 3.9 min.", "BoltzTraP2, band interpolation and Boltzmann transport (58 atoms, 10 bands, 451 irreducible k-points): 5 s on 4 vCPUs (Intel Xeon).", "Together these used 62 vCPU-minutes."]}}